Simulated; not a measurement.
{"formula": "SrIr2Al10", "space_group": "Cmcm", "property": "Bader charges", "method": {"name": "r²SCAN, with Bader's analysis of the density", "program": "our DFT code", "known_error": "In our tests on over 100 crystals, our DFT code's and VASP's mean charges of an element differed by 0.01 e in the median, and by about 0.3 e at most, in perchlorates, where our DFT code's match a calculation with all the electrons."}, "notes": ["Sites are numbered by element in the order of the structure's list, and are given only where an element's atoms differ by 0.05 e or more.", "A Bader charge is not an oxidation state: in a salt it's usually smaller, and in an alloy it also counts how the atoms share the space.", "Our own script averages the atoms' charges, and gives any maximum of the density on a bond between two like atoms of a non-metal or metalloid to those atoms.", "Electrons between the atoms, as in an electride, count as an atom's unless the density has a maximum there.", "The values leave out spin–orbit coupling."], "structure": {"cell": {"a": 9.104, "b": 10.331, "c": 9.14}, "sites": [["Sr", "4c", 0, 0.1237, 0.25], ["Ir", "8d", 0.25, 0.25, 0], ["Al", "8e", 0.2246, 0, 0], ["Al", "8f", 0, 0.1619, 0.6027], ["Al", "8f", 0, 0.3798, 0.0537], ["Al", "8g", 0.1467, 0.628, 0.25], ["Al", "8g", 0.2256, 0.3664, 0.25]], "relaxed_in": "r²SCAN", "starting_structure": "a calculated one from the Alexandria database"}, "values": {"mean_charges_e": {"Sr": 1.23, "Ir": -5.47, "Al": 0.97}, "charges_of_unlike_sites_e": {"Al1": 1.26, "Al2": 0.91, "Al3": 0.93, "Al4": 0.77, "Al5": 0.97}, "mean_basin_volumes_Å3": {"Sr": 16.9, "Ir": 39.7, "Al": 11.9}}, "ground_state": {"method": "r²SCAN", "program": "our DFT code", "energy_above_hull_meV_per_atom": 0, "magnetic_order": "none"}, "run_times": {"this_property": ["Our DFT code, r²SCAN single point with Bader charges (26 atoms, 240 k-points): 48 s on 16 vCPUs (AMD EPYC)."]}}